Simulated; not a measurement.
{"formula": "Hf2Hg", "space_group": "I4/mmm", "property": "Bader charges", "method": {"name": "r²SCAN, with Bader's analysis of the density", "program": "our DFT code", "known_error": "In our tests on over 100 crystals, our DFT code's and VASP's mean charges of an element differed by 0.01 e in the median, and by about 0.3 e at most, in perchlorates, where our DFT code's match a calculation with all the electrons."}, "notes": ["A Bader charge is not an oxidation state: in a salt it's usually smaller, and in an alloy it also counts how the atoms share the space.", "Our own script averages the atoms' charges, and gives any maximum of the density on a bond between two like atoms of a non-metal or metalloid to those atoms.", "Electrons between the atoms, as in an electride, count as an atom's unless the density has a maximum there.", "The values leave out spin–orbit coupling."], "caution": "Some of these results are doubtful; see the notes after them.", "values": {"mean_charges_e": {"Hf": null, "Hg": -1.35}, "mean_basin_volumes_Å3": {"Hf": 18.3, "Hg": 26.1}, "electrons_outside_the_atoms_per_formula_unit": null}, "structure": {"cell": {"a": 3.343, "c": 11.549}, "sites": [["Hf", "4e", 0, 0, 0.3347], ["Hg", "2a", 0, 0, 0]], "relaxed_in": "r²SCAN", "starting_structure": "a calculated one from the Materials Project"}, "ground_state": {"method": "r²SCAN", "program": "our DFT code", "energy_above_hull_meV_per_atom": 0, "magnetic_order": "none"}, "notes_on_the_results": {"notes": ["The density has maxima away from the nuclei, whose 0.36 electrons per formula unit belong to no atom.", "Some are so faint that a small change of the density could remove them. Hf has +0.85 e with them and about +0.67 without, so its charge is not settled.", "The basins leave out 3% of the cell, where the density is under 0.001 electrons per bohr³ or belongs to no atom."]}, "run_times": {"this_property": ["Our DFT code, r²SCAN single point with Bader charges (3 atoms, 3,200 k-points): 31 s on 4 vCPUs (AMD EPYC)."]}}